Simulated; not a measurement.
{"formula": "Ba5Bi3O", "space_group": "I4/mcm", "property": "a calculation that gave no result", "of": {"calculation": "a fit to the energies of spin orders", "settings": {"transition": "Néel"}}, "method": {"name": "a fit to the energies of spin orders, for the crystal as relaxed in r²SCAN+rVV10", "program": "The DFT code for the ground state"}, "notes": ["The remaining notes are on the crystal's structure and ground state.", "The ground state's band edges weren't searched for again with spin–orbit coupling, so its gap with that may be too wide. The ground state's two gaps alone don't show whether spin–orbit coupling has inverted the bands.", "Without spin–orbit coupling, the gap in r²SCAN+rVV10 of a compound of Pb, Bi or Po can be far wider than the real one, as it is in PbTe and Bi₂Te₃.", "With spin–orbit coupling a gap in r²SCAN+rVV10 is usually too narrow, unless the bands are inverted, so it needn't be nearer the real one than the gap without.", "r²SCAN+rVV10 can choose the wrong magnetic order, or give one to a crystal that really has none."], "structure": {"cell": {"a": 9.3, "c": 15.952}, "sites": [["Ba", "4c", 0, 0, 0], ["Ba", "16l", 0.1508, 0.6508, 0.1538], ["Bi", "4a", 0, 0, 0.25], ["Bi", "8h", 0.3625, 0.8625, 0], ["O", "4b", 0, 0.5, 0.25]], "relaxed_in": "r²SCAN+rVV10", "starting_structure": "a calculated one from the Alexandria database"}, "ground_state": {"method": "r²SCAN+rVV10", "program": "dft", "energy_above_hull_meV_per_atom": 4, "magnetic_order": "antiferromagnetic"}, "notes_on_the_results": {"notes": ["The calculation in r²SCAN+rVV10 gave no ordering temperature. The couplings were to be fitted to the energies of collinear orders. 10 runs were made, in cells of up to 36 atoms, of which 2 are left out, for moments that changed their sizes or directions. The k-meshes have 16 to 32 points. That leaves too few to fix the couplings, so there are no values. Spins that turn over or change size with their order don't follow a Heisenberg model."]}, "run_times": {"this_calculation": ["r²SCAN+rVV10 single point, 11 runs (spin-polarised): from 16 s to 28 s (both of those: 18 atoms, 32 k-points) on 16 vCPUs, summing to 3.7 min."]}}